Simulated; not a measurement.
{"formula": "Rb3Ac2ThS6", "space_group": "C2/m", "property": "relaxed structure and formation energy", "method": {"name": "r²SCAN+rVV10", "program": "our DFT code", "known_error": "On compounds with a large volume per atom in our tests, it missed measured formation enthalpies by 0.06 eV per atom and volumes by 1.7% on average."}, "notes": ["A learned potential took the relaxation's first steps, and DFT finished it. No distortion of lower symmetry was looked for, except any that an order of spins or orbitals brings, so the crystal may be unstable against one.", "The values with spin–orbit coupling rest on a further run, with no atom moved. All the others leave it out. In our tests on ThN and ThTe, the coupling raised the formation energy by 0.01 eV per atom in our DFT code, but by 0.06 and 0.03 in VASP.", "The hull is built from a list of measured and predicted phases of these elements, in the same method. Most of those were relaxed by a learned potential and then loosely by DFT, which in a few left the potential's cell as it was.", "In our tests the cohesive energies of Th to Cm missed by up to 1 eV per atom.", "The states at the Fermi level are averaged over about 0.1 eV.", "A label such as Rb1 counts that element's sites, in the structure's order.", "The formation energy is relative to bcc Rb, fcc Ac, fcc Th and orthorhombic S₈.", "Our list of phases has no other structure of this formula, so none was compared."], "structure": {"cell": {"a": 7.503, "b": 12.988, "c": 8.016, "beta": 108.19}, "sites": [["Rb", "2a", 0, 0, 0], ["Rb", "4g", 0, 0.3303, 0], ["Ac", "4h", 0, 0.1664, 0.5], ["Th", "2d", 0, 0.5, 0.5], ["S", "4i", 0.2538, 0, 0.7068], ["S", "8j", 0.2266, 0.3422, 0.706]], "relaxed_in": "r²SCAN+rVV10", "before_relaxation": {"source": "a calculated one from the Alexandria database", "space_group": "C2/m", "cell": {"a": 7.544, "b": 13.063, "c": 8.133, "beta": 108.04}, "sites": [["Rb", "2a", 0, 0, 0], ["Rb", "4g", 0, 0.3316, 0], ["Ac", "4h", 0, 0.1666, 0.5], ["Th", "2d", 0, 0.5, 0.5], ["S", "4i", 0.2525, 0, 0.7027], ["S", "8j", 0.2254, 0.3423, 0.7028]]}}, "values": {"formation_energy_eV_per_atom": -2.082, "energy_above_hull_meV_per_atom": 36, "cohesive_energy_eV_per_atom": 5.0, "band_gap_eV": 0.0, "states_at_fermi_level_per_eV_per_atom": 0.39, "unenhanced_sommerfeld_coefficient_mJ_per_K2_per_mol_of_atoms": 0.92, "density_g_per_cm3": 5.08, "volume_Å3_per_atom": 30.92, "magnetic_order": "none", "formation_energy_with_spin_orbit_eV_per_atom": -2.08, "band_gap_with_spin_orbit_eV": 0.0, "states_at_fermi_level_with_spin_orbit_per_eV_per_atom": 0.38, "dimensions_of_bonding": 3, "is_polar": false, "nearest_neighbours_Å": {"Th–S": 2.84, "Ac–S": 3.01, "Rb–S": 3.31}, "neighbours": {"Rb1": "6 S (4 at 3.31 and 2 at 3.46 Å) [RbS₆ octahedron, angles 77 to 103°]", "Rb2": "6 S (2 at 3.31, 2 at 3.33 and 2 at 3.43 Å) [RbS₆ octahedron, angles 76 to 101°]", "Ac": "6 S at 3.01 Å [AcS₆ octahedron, angles 81 to 95°]", "Th": "6 S at 2.84 Å [ThS₆ octahedron]", "S1": "1 Th at 2.84 Å, 2 Ac at 3.01 Å and 3 Rb (2 at 3.33 and 1 at 3.46 Å)", "S2": "1 Th at 2.84 Å, 2 Ac at 3.01 Å and 3 Rb (2 at 3.31 and 1 at 3.43 Å)"}, "lowest_mixture_of_other_formulas": [{"formula": "RbAcS2", "space_group": "R-3m", "share_of_atoms": 0.667, "formation_energy_eV_per_atom": -2.184, "structure_is_by_analogy": true}, {"formula": "Rb2ThS3", "space_group": "C2/m", "share_of_atoms": 0.25, "formation_energy_eV_per_atom": -1.954, "structure_is_from": "Alexandria"}, {"formula": "ThS", "space_group": "Fm-3m", "share_of_atoms": 0.083, "formation_energy_eV_per_atom": -2.076, "structure_is_from": "the Materials Project"}], "energy_above_that_mixture_meV_per_atom": 36}, "notes_on_the_results": {"notes": ["Through its 6 S, Ac shares edges with 3 Ac and 3 Th. Through its 6 S, Th shares edges with 6 Ac. That count leaves out Rb.", "Actinium and thorium have no stable isotopes, so this crystal is radioactive.", "No moments survive from a start with parallel spins.", "Its Fermi level lies about 0.4 eV above a gap of about 3.1 eV, with 1 electron between them for every 12 atoms."]}, "run_times": {"relaxation_and_ground_state": ["The learned potential PET-MAD, first guess at the structure, which DFT may not use (12 atoms): 7 s on 4 vCPUs (Intel Xeon).", "Our DFT code, r²SCAN+rVV10 single point (12 atoms, 3×3×3 k-mesh, spin-polarised): 88 s on 4 vCPUs (Intel Xeon).", "Our DFT code, r²SCAN+rVV10 single point, 3 runs (12 atoms): from 9 s (100 k-points, light settings) to 25 s (294 k-points) on 16 vCPUs (Intel Xeon), summing to 50 s.", "Our DFT code, r²SCAN+rVV10 relaxation (12 atoms, 108 k-points, 6 steps): 1.7 min on 16 vCPUs (Intel Xeon).", "Our DFT code, r²SCAN+rVV10 single point with band energies (12 atoms, 135 k-points, bands at 189 k-points): 59 s on 16 vCPUs (Intel Xeon).", "Our DFT code, r²SCAN+rVV10 single point with density of states (12 atoms, 63 k-points, 504-point k-mesh for the density of states): 25 s on 16 vCPUs (Intel Xeon).", "Our DFT code, r²SCAN+rVV10+SOC single point with density of states (12 atoms, 63 k-points, 504-point k-mesh for the density of states): 4.6 min on 16 vCPUs (Intel Xeon).", "Together these used 2.4 vCPU-hours."]}}